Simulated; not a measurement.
{"material": "amorphous SiO₂/largely crystalline HfO₂ with an oxide layer of 75% Ca and 25% Sr", "family": "dipole layers between amorphous silica and largely crystalline hafnia", "design": {"dopant": "Sr", "codopant": "Ca", "share": 75}, "added_cations_1e14_per_cm2": {"Ca": 5.44, "Sr": 1.81}, "method": "Learned potentials made this structure. NEP89 quenched the two films, and PET-MAD relaxed them, and then, with every mass set to 25 u, melted the middle of the stack at 5000 K, held it at 3200 K for 4.5 ps, cooled it to 1400 K in 9 ps and then to 100 K, and relaxed it. r²SCAN at 500 eV (PAW, Γ point, dipole correction) then relaxed it for up to 12 steps, towards 0.12 eV/Å. Atoms tagged 0 stayed where the potentials put them, and those tagged 2 moved as one body. The undoped stacks' and crystalline oxides' values were calculated beforehand in the DFT code, with the same PAW files. A threshold shift is the vacuum step of a blank, which is the same stack with a layer of HfO₂, less this stack's.", "check_against_measurements": "This method missed its check: for six elements, differences between mean shifts were 0.32 V off, where 0.25 was allowed and predicting no change gives 0.44. That supports a large change's direction, and not its size. The other quantities are unchecked. No measured shift was compared for Ca. Measured with Sr alone, in other stacks: the most negative of five caps of unknown dose (Kirsch et al., Applied Physics Letters, 2008), whose shifts were 0.25 to 0.6 V in size (Sivasubramani et al., VLSI Symposium 2007).", "limits": "There is no silicon channel, gate metal or fixed charge, and the layer was put at the interface by hand. The potentials have no explicit long-range electrostatics. PET-MAD's energies favour large dipoles more than r²SCAN's do, so it probably exaggerates differences between layers. The slab's free faces can set its gap. The melt's height is fixed by an assumed volume for each oxide, which the added thickness mostly repeats.", "note": "This is one small glass. Its step scatters from glass to glass by 0.6 to 1.2 V, depending on the layer, so only the mean of many is a prediction. A state's shares are as the DFT code divides it among the atoms, and another division would give other shares.", "zero_of_the_shifts": "The blank only adds HfO₂ to HfO₂, which should shift nothing, yet its vacuum step lies 0.26 ± 0.05 V from that of the stack with no layer, for an unknown cause. So the zero of these shifts is unsure by about that much, and those from the blank were mostly more negative than the measured ones.", "threshold_shift_of_all_cells_V": {"mean": -0.994, "standard_error": 0.088, "cells": 128, "mean_from_the_stack_with_no_layer": -0.729}, "r2SCAN": {"vacuum_step_hafnia_less_silica_eV": -0.469, "slab_gap_eV": 3.857, "highest_filled_state_shares": {"O": 0.95, "Si": 0.0, "Hf": 0.05, "Ca": 0.0, "Sr": 0.0}, "lowest_empty_state_shares": {"O": 0.63, "Si": 0.25, "Hf": 0.02, "Ca": 0.09, "Sr": 0.02}, "threshold_shift_V": -0.821, "largest_force_left_eV_per_angstrom": 0.067, "dopants": {"Ca": {"effective_coordination_number": 4.76, "oxygen_bond_angstrom": 2.384, "share_of_its_oxygens_on_Si": 0.5, "share_of_its_oxygens_on_Hf": 0.58}, "Sr": {"effective_coordination_number": 5.44, "oxygen_bond_angstrom": 2.587, "share_of_its_oxygens_on_Si": 1.0, "share_of_its_oxygens_on_Hf": 0.17}}, "Si_O_Si_bridges": 41, "oxygens_on_one_Si": 14, "O_O_bonds": 0}, "structure_from_the_learned_potentials": {"cell_angstrom": [10.5, 10.5, 29.0], "elements": "O Si O Si O O O Si Si Si Si O O O O O O O Si O O O O O O O O Si Si O O O Si Si Si Si O O O O O Si O Si Si O O Si O O O Si Si Si O O Si O O O O O O O O O O Si Si O O Si O O O Hf Hf O O O O Hf Hf O O Hf O O O Hf Hf O Hf O O O O O O Hf Hf Hf O Hf Hf O O O O O O O O O Hf Hf Hf O O O O Hf Hf O O O Hf O O Hf O Hf Hf O Hf O O O O Hf O O O O Ca O Ca Ca O O O O Sr O Sr Ca O Ca Ca O", "tags": "0001110010001000011100110010001011000011000011100001111111001111101111101221112211222212211111211122221112111111111222212222221111212121221222221111111111111111", "positions_angstrom": [[5.39, 8.342, 5.912], [2.246, 3.444, 5.996], [2.34, 6.485, 7.98], [2.787, 7.99, 11.762], [8.816, 5.349, 10.566], [9.811, 9.681, 13.477], [1.194, 2.421, 5.278], [0.856, 8.887, 6.495], [7.523, 5.807, 9.697], [4.861, 2.137, 6.611], [2.404, 6.354, 6.351], [0.125, 1.775, 7.604], [9.094, 1.273, 10.28], [1.341, 10.381, 6.057], [5.27, 7.155, 8.228], [6.27, 3.005, 6.623], [5.158, 4.375, 8.471], [7.449, 2.286, 15.6], [0.121, 1.09, 10.871], [5.857, 7.709, 12.982], [3.773, 2.955, 5.704], [7.704, 4.504, 8.506], [8.371, 10.01, 15.586], [2.282, 3.357, 13.355], [3.962, 6.274, 5.982], [1.108, 8.76, 8.092], [2.49, 8.14, 10.166], [6.443, 4.4, 7.475], [5.823, 9.786, 6.526], [7.312, 9.922, 5.937], [7.081, 9.978, 10.168], [1.628, 7.661, 5.756], [5.361, 7.034, 11.571], [6.644, 3.579, 14.859], [0.986, 2.712, 8.584], [5.941, 8.342, 9.083], [6.418, 5.698, 6.483], [5.719, 9.681, 8.155], [0.309, 10.001, 11.174], [1.411, 8.057, 12.579], [4.353, 1.982, 8.162], [0.433, 1.247, 6.1], [5.031, 0.62, 6.052], [8.786, 10.09, 6.49], [9.852, 9.439, 15.111], [5.217, 8.281, 10.512], [3.785, 6.624, 11.869], [1.553, 7.498, 8.994], [9.752, 8.802, 6.227], [9.444, 0.815, 5.638], [1.853, 4.984, 5.661], [0.729, 3.432, 12.942], [10.419, 5.103, 10.306], [5.091, 9.188, 13.39], [2.923, 5.882, 15.651], [0.139, 2.011, 12.233], [10.419, 8.767, 12.247], [4.788, 2.635, 10.711], [0.121, 3.906, 9.231], [8.699, 10.322, 8.105], [7.404, 7.361, 9.209], [6.305, 5.832, 10.963], [5.03, 3.727, 15.061], [0.494, 6.513, 9.738], [1.28, 1.698, 9.861], [2.088, 3.343, 7.595], [0.477, 4.632, 11.759], [7.898, 0.598, 9.36], [5.311, 2.786, 9.219], [6.76, 1.862, 9.158], [3.744, 9.203, 12.359], [5.295, 6.881, 6.626], [9.397, 7.615, 11.978], [7.745, 0.599, 23.717], [7.416, 9.349, 21.904], [0.146, 5.844, 19.169], [4.055, 10.171, 16.62], [5.169, 8.642, 17.485], [10.185, 0.604, 23.666], [4.888, 9.355, 21.708], [5.581, 0.892, 17.421], [2.214, 8.609, 18.931], [1.054, 4.099, 22.193], [2.494, 4.098, 23.719], [4.935, 7.604, 23.666], [8.89, 5.849, 23.293], [4.004, 3.274, 18.89], [7.744, 4.099, 23.722], [2.167, 2.349, 21.905], [7.653, 0.709, 17.108], [7.395, 5.722, 19.407], [6.823, 3.342, 13.242], [5.705, 2.289, 19.29], [2.91, 0.094, 18.502], [2.494, 0.598, 23.719], [7.525, 2.284, 18.531], [10.367, 7.933, 15.412], [5.855, 0.507, 20.107], [7.417, 2.35, 21.906], [3.639, 5.848, 23.294], [3.64, 9.347, 23.293], [6.304, 4.1, 22.194], [2.045, 6.578, 18.336], [9.381, 2.147, 19.596], [9.317, 9.136, 19.607], [2.166, 9.349, 21.904], [7.66, 9.567, 18.42], [3.898, 8.041, 19.714], [9.077, 4.389, 19.223], [1.24, 4.195, 20.033], [5.924, 10.467, 12.926], [6.312, 4.103, 20.133], [0.841, 1.19, 19.856], [2.405, 8.701, 16.85], [2.206, 2.591, 19.388], [1.053, 0.599, 22.194], [8.89, 2.35, 23.294], [10.185, 4.104, 23.663], [10.139, 2.356, 21.709], [0.775, 7.701, 20.129], [7.745, 7.599, 23.718], [1.054, 7.599, 22.191], [8.89, 9.349, 23.293], [2.494, 7.598, 23.717], [10.138, 9.358, 21.707], [10.138, 5.858, 21.708], [5.652, 9.095, 19.324], [2.802, 1.074, 16.029], [6.534, 7.5, 20.127], [1.455, 6.908, 16.349], [2.167, 5.848, 21.904], [1.118, 0.656, 17.278], [6.304, 7.599, 22.193], [0.264, 9.509, 18.335], [6.303, 0.598, 22.192], [6.029, 5.795, 18.052], [7.417, 5.848, 21.907], [10.185, 7.604, 23.664], [9.628, 1.482, 17.614], [3.639, 2.348, 23.295], [4.889, 2.355, 21.71], [4.934, 4.103, 23.666], [4.935, 0.601, 23.665], [4.888, 5.858, 21.709], [4.502, 3.667, 12.721], [10.224, 3.811, 14.156], [5.205, 6.619, 16.149], [5.101, 0.277, 10.867], [8.76, 0.485, 20.246], [7.464, 4.919, 15.319], [8.974, 7.071, 19.201], [1.462, 2.707, 17.603], [8.07, 1.126, 13.377], [0.385, 0.069, 15.588], [8.686, 5.676, 13.197], [4.102, 5.752, 19.505], [4.676, 9.132, 14.924], [9.318, 3.825, 16.351], [2.872, 3.409, 15.694], [0.065, 5.603, 17.155]]}, "structure_after_r2SCAN": {"cell_angstrom": [10.5, 10.5, 29.0], "elements": "O Si O Si O O O Si Si Si Si O O O O O O O Si O O O O O O O O Si Si O O O Si Si Si Si O O O O O Si O Si Si O O Si O O O Si Si Si O O Si O O O O O O O O O O Si Si O O Si O O O Hf Hf O O O O Hf Hf O O Hf O O O Hf Hf O Hf O O O O O O Hf Hf Hf O Hf Hf O O O O O O O O O Hf Hf Hf O O O O Hf Hf O O O Hf O O Hf O Hf Hf O Hf O O O O Hf O O O O Ca O Ca Ca O O O O Sr O Sr Ca O Ca Ca O", "tags": "0001110010001000011100110010001011000011000011100001111111001111101111101221112211222212211111211122221112111111111222212222221111212121221222221111111111111111", "positions_angstrom": [[5.39, 8.342, 5.912], [2.246, 3.444, 5.996], [2.34, 6.485, 7.98], [2.768, 8.013, 11.767], [8.804, 5.356, 10.553], [9.72, 9.781, 13.305], [1.194, 2.421, 5.278], [0.856, 8.887, 6.495], [7.51, 5.82, 9.701], [4.861, 2.137, 6.611], [2.404, 6.354, 6.351], [0.125, 1.775, 7.604], [9.102, 1.263, 10.288], [1.341, 10.381, 6.057], [5.27, 7.155, 8.228], [6.27, 3.005, 6.623], [5.158, 4.375, 8.471], [7.41, 2.415, 15.388], [0.151, 1.113, 10.85], [5.851, 7.793, 12.941], [3.773, 2.955, 5.704], [7.704, 4.504, 8.506], [8.31, 10.171, 15.42], [2.331, 3.446, 13.238], [3.962, 6.274, 5.982], [1.108, 8.76, 8.092], [2.476, 8.114, 10.17], [6.443, 4.4, 7.475], [5.823, 9.786, 6.526], [7.312, 9.922, 5.937], [7.072, 9.969, 10.152], [1.628, 7.661, 5.756], [5.347, 7.073, 11.56], [6.672, 3.748, 14.681], [0.986, 2.712, 8.584], [5.941, 8.342, 9.083], [6.418, 5.698, 6.483], [5.719, 9.681, 8.155], [0.399, 10.032, 11.105], [1.394, 8.109, 12.582], [4.353, 1.982, 8.162], [0.433, 1.247, 6.1], [5.031, 0.62, 6.052], [8.786, 10.09, 6.49], [9.785, 9.611, 14.947], [5.182, 8.294, 10.485], [3.78, 6.655, 11.892], [1.553, 7.498, 8.994], [9.752, 8.802, 6.227], [9.444, 0.815, 5.638], [1.853, 4.984, 5.661], [0.772, 3.493, 12.876], [10.404, 5.127, 10.274], [5.08, 9.28, 13.299], [2.896, 6.089, 15.464], [0.176, 2.072, 12.176], [10.414, 8.825, 12.165], [4.776, 2.64, 10.688], [0.121, 3.906, 9.231], [8.699, 10.322, 8.105], [7.399, 7.372, 9.205], [6.276, 5.866, 10.939], [5.059, 3.901, 14.868], [0.452, 6.522, 9.666], [1.312, 1.704, 9.833], [2.088, 3.343, 7.595], [0.501, 4.701, 11.713], [7.904, 0.589, 9.368], [5.319, 2.788, 9.212], [6.761, 1.859, 9.157], [3.723, 9.252, 12.294], [5.295, 6.881, 6.626], [9.431, 7.66, 11.834], [7.661, 0.875, 23.463], [7.332, 9.625, 21.649], [0.06, 6.096, 18.948], [3.981, 10.408, 16.432], [5.064, 8.885, 17.327], [10.101, 0.88, 23.412], [4.804, 9.631, 21.453], [5.511, 1.128, 17.194], [2.128, 8.864, 18.711], [0.97, 4.374, 21.938], [2.41, 4.373, 23.464], [4.851, 7.879, 23.411], [8.806, 6.125, 23.038], [3.918, 3.523, 18.566], [7.66, 4.374, 23.467], [2.083, 2.624, 21.65], [7.59, 0.919, 16.917], [7.307, 5.988, 19.133], [6.872, 3.531, 13.063], [5.63, 2.572, 19.016], [2.823, 0.343, 18.266], [2.411, 0.874, 23.464], [7.46, 2.537, 18.294], [10.306, 8.112, 15.247], [5.779, 0.81, 19.866], [7.333, 2.626, 21.651], [3.555, 6.124, 23.039], [3.556, 9.623, 23.038], [6.22, 4.376, 21.939], [1.973, 6.827, 18.14], [9.298, 2.396, 19.378], [9.249, 9.376, 19.384], [2.083, 9.625, 21.65], [7.57, 9.805, 18.227], [3.793, 8.31, 19.519], [9.003, 4.634, 18.985], [1.169, 4.459, 19.783], [5.887, 10.563, 12.822], [6.214, 4.381, 19.869], [0.774, 1.459, 19.596], [2.343, 8.926, 16.635], [2.133, 2.856, 19.144], [0.969, 0.875, 21.939], [8.806, 2.625, 23.04], [10.101, 4.38, 23.408], [10.055, 2.632, 21.454], [0.666, 7.975, 19.883], [7.661, 7.874, 23.464], [0.97, 7.875, 21.936], [8.806, 9.624, 23.039], [2.41, 7.873, 23.462], [10.054, 9.634, 21.452], [10.054, 6.134, 21.453], [5.561, 9.376, 19.139], [2.74, 1.292, 15.797], [6.426, 7.746, 19.871], [1.424, 7.106, 16.159], [2.083, 6.123, 21.65], [1.034, 0.902, 17.039], [6.22, 7.875, 21.938], [0.183, 9.777, 18.112], [6.22, 0.874, 21.938], [5.961, 6.056, 17.776], [7.333, 6.124, 21.652], [10.102, 7.88, 23.409], [9.557, 1.722, 17.384], [3.556, 2.624, 23.04], [4.805, 2.63, 21.456], [4.85, 4.379, 23.411], [4.851, 0.876, 23.41], [4.804, 6.133, 21.454], [4.516, 3.817, 12.599], [10.277, 3.881, 14.085], [5.114, 6.958, 15.931], [5.051, 0.304, 10.78], [8.686, 0.733, 20.009], [7.527, 5.042, 15.174], [8.888, 7.323, 18.948], [1.382, 2.96, 17.36], [8.048, 1.282, 13.219], [0.313, 0.272, 15.357], [8.769, 5.763, 13.165], [4.042, 6.04, 19.256], [4.643, 9.228, 14.818], [9.341, 3.96, 16.255], [2.91, 3.62, 15.57], [0.024, 5.812, 16.943]]}, "run_times": ["melt and quench of 2 cells with the learned potential PET-MAD, 64 runs (160 atoms): 1,913 to 5,039 s each on 4 vCPUs (AMD EPYC, Intel Xeon).", "r²SCAN relaxation, 128 runs (160 atoms): 140 to 830 s each on 16 vCPUs (AMD EPYC, Intel Xeon).", "HSE06 single point, 4 runs (160 atoms): 437 to 638 s each on 16 vCPUs (AMD EPYC)."]}